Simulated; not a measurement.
{"formula": "ScZrNi10", "space_group": "Pmmm", "property": "Bader charges", "method": {"name": "r²SCAN, with Bader's analysis of the density", "program": "our DFT code", "known_error": "In our tests on over 100 crystals, our DFT code's and VASP's mean charges of an element differed by 0.01 e in the median, and by about 0.3 e at most, in perchlorates, where our DFT code's match a calculation with all the electrons."}, "notes": ["Sites are numbered by element in the order of the structure's list, and are given only where an element's atoms differ by 0.05 e or more.", "A Bader charge is not an oxidation state: in a salt it's usually smaller, and in an alloy it also counts how the atoms share the space.", "Our own script averages the atoms' charges, and gives any maximum of the density on a bond between two like atoms of a non-metal or metalloid to those atoms.", "Electrons between the atoms, as in an electride, count as an atom's unless the density has a maximum there."], "caution": "The crystal's structure or ground state is in some doubt; see the notes after the results.", "values": {"mean_charges_e": {"Sc": 1.67, "Zr": 1.77, "Ni": -0.34}, "charges_of_unlike_sites_e": {"Ni1": -0.31, "Ni2": -0.31, "Ni3": -0.4, "Ni4": -0.4, "Ni5": -0.31}, "mean_basin_volumes_Å3": {"Sc": 10.7, "Zr": 13.5, "Ni": 12.6}}, "structure": {"cell": {"a": 3.915, "b": 4.702, "c": 8.141}, "sites": [["Sc", "1a", 0, 0, 0], ["Zr", "1g", 0, 0.5, 0.5], ["Ni", "1d", 0.5, 0, 0.5], ["Ni", "1f", 0.5, 0.5, 0], ["Ni", "2q", 0, 0, 0.3333], ["Ni", "2r", 0, 0.5, 0.1666], ["Ni", "4v", 0.5, 0.2515, 0.2515]], "relaxed_in": "r²SCAN", "starting_structure": "a calculated one from the Alexandria database"}, "ground_state": {"method": "r²SCAN", "program": "our DFT code", "energy_above_hull_meV_per_atom": 22, "magnetic_order": "ferromagnetic"}, "notes_on_the_results": {"notes": ["The remaining notes are on the crystal's structure and ground state.", "DFT often gives a metal weak moments that the real one lacks, so this one's may not be real."]}, "run_times": {"this_property": ["Our DFT code, r²SCAN single point with Bader charges (12 atoms, 600 k-points, spin-polarised): 55 s on 16 vCPUs (AMD EPYC)."]}}